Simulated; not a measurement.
{"formula": "C11H12F2O4", "space_group": "C2", "property": "orbital make-up of the electronic states", "method": {"name": "r²SCAN+rVV10, with Löwdin's projections of the states", "program": "our DFT code", "known_error": "In our tests on 61 crystals, our DFT code and VASP agreed within 0.05 eV on a centre and 1 point on a share nine times in ten, but another choice of orbitals often changes a share by 10 to 60% of itself, and typically moves a centre by 0.1 eV, or by 0.3 for an early metal's d and 0.7 for a metal's p."}, "notes": ["Our DFT code projects the states on free atoms' orbitals, made orthogonal by Löwdin's method, and our own script averages over energy, so counts and shares are approximate.", "A shell's centre is the mean energy of the middle 80% of its filled states, over all its element's atoms, and its marks are the means around their 10% and 90% points. Its count includes its share of the bonds, so a formally empty shell has one too.", "Energies are from the valence-band top, and states are counted down to −12 eV. A shell may have gaps between its marks, so its centre is a mean and needn't be a level. Weight in a distant band can pull a mark far out, and the centre too.", "The shares of the highest filled and the lowest empty state are means over any states that are degenerate with them. Those within 0.3 eV can differ, since a flatter band nearby can outweigh that state.", "The rest of the states lies in shells that aren't named, such as most elements' outer s, or in no orbital, as between the atoms.", "The remaining notes are on the crystal's structure and ground state.", "In a crystal of molecules, the gap in r²SCAN+rVV10 was typically 35 to 45% narrower than by G₀W₀ in our tests."], "caution": "Some of these results are doubtful; see the notes after them.", "structure": {"cell": {"a": 14.465, "b": 4.57, "c": 15.528, "beta": 99.29}, "sites": [["C", "4c", 0.0328, 0, 0.3918], ["C", "4c", 0.0457, 0.7933, 0.33], ["C", "4c", 0.0894, 0.6013, 0.1434], ["C", "4c", 0.1122, 0.1464, 0.4316], ["C", "4c", 0.1317, 0.7314, 0.3051], ["C", "4c", 0.1374, 0.5077, 0.2348], ["C", "4c", 0.1526, 0.1997, 0.8415], ["C", "4c", 0.1701, 0.7529, 0.1088], ["C", "4c", 0.2003, 0.0911, 0.4118], ["C", "4c", 0.209, 0.8831, 0.3482], ["C", "4c", 0.2478, 0.0526, 0.8562], ["H", "4c", -0.0038, 0.3271, 0.0838], ["H", "4c", 0.0358, 0.0449, 0.592], ["H", "4c", 0.0298, 0.7477, 0.1449], ["H", "4c", 0.101, 0.0548, 0.8034], ["H", "4c", 0.1058, 0.3024, 0.2517], ["H", "4c", 0.1326, 0.1039, 0.9619], ["H", "4c", 0.1422, 0.5968, 0.9895], ["H", "4c", 0.1559, 0.4026, 0.8049], ["H", "4c", 0.1808, 0.9703, 0.1378], ["H", "4c", 0.2228, 0.337, 0.6688], ["H", "4c", 0.253, 0.3668, 0.099], ["H", "4c", 0.2397, 0.7099, 0.555], ["O", "4c", 0.0642, 0.3541, 0.0905], ["O", "4c", 0.1235, 0.2752, 0.9224], ["O", "4c", 0.1554, 0.7881, 0.0176], ["O", "4c", 0.2332, 0.4501, 0.2265], ["F", "4c", 0.0302, 0.6407, 0.7083], ["F", "4c", 0.1024, 0.3513, 0.4921]], "relaxed_in": "r²SCAN+rVV10", "starting_structure": "a measured one from the Crystallography Open Database"}, "values": {"filled_shells": {"C 2p": {"electrons_per_atom": 2.6, "centre_eV": -5.21, "lower_mark_eV": -9.5, "upper_mark_eV": -0.9}, "H 1s": {"electrons_per_atom": 0.6, "centre_eV": -5.82, "lower_mark_eV": -10.2, "upper_mark_eV": -2.0}, "O 2p": {"electrons_per_atom": 4.7, "centre_eV": -3.9, "lower_mark_eV": -8.6, "upper_mark_eV": -0.7}, "F 2p": {"electrons_per_atom": 5.3, "centre_eV": -5.95, "lower_mark_eV": -9.3, "upper_mark_eV": -3.2}}, "shares_within_0.3_eV_of_the_valence_band_top_percent": {"C 2p": 61, "O 2p": 28, "F 2p": 6, "H 1s": 3, "the rest": 2}, "shares_within_0.3_eV_of_the_conduction_band_bottom_percent": {"C 2p": 90, "F 2p": 2, "H 1s": 1, "the rest": 7}, "shares_of_the_highest_filled_state_percent": {"C 2p": 69, "O 2p": 20, "F 2p": 7, "H 1s": 3, "the rest": 1}, "shares_of_the_lowest_empty_state_percent": {"C 2p": 89, "F 2p": 3, "H 1s": 1, "the rest": 7}}, "ground_state": {"method": "r²SCAN+rVV10", "program": "our DFT code", "energy_above_hull_meV_per_atom": 261, "magnetic_order": "none"}, "notes_on_the_results": {"notes": ["What a shell has below the lowest energy that is counted, as in the 2s bands of N, O and F, is left out, so its count can be short. That limit may run through a band here, so the marks and centres of H 1s may depend on it."]}, "run_times": {"this_property": ["Our DFT code, r²SCAN+rVV10 single point with density of states (58 atoms, 108 k-points, 676-point k-mesh for the density of states): 6.8 min on 16 vCPUs (Intel Xeon)."]}}